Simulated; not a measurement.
{"conductor": "Mo2N (fcc metal with ordered N in half of its octahedral holes)", "space_group": "I4_1/amd (141)", "shape": "a free-standing (100) film", "atoms_in_the_bare_cut's_repeat": "Mo12N6", "nominal_thickness_nm_at_r²SCAN's_lattice": 0.64, "series": ["The (100) films of Mo2N (fcc metal with ordered N in half of its octahedral holes)", "Conductors' bare films of about 0.7 nm in thickness"], "about": "The ballistic conductance counts the channels that are open along the current, with the atoms at rest. It's the most that this perfect periodic structure could pass, with ideal contacts, and isn't a resistivity: a real line conducts far less once it's longer than a mean free path, and roughness can scatter its surface's states most.", "method": "Plane-wave PAW DFT in VASP, in r²SCAN, PBEsol, RPBE and PBEsol+SOC, at 450 eV, with the datasets N and Mo_pv, about 15 Å of vacuum and no dipole correction. The structure is r²SCAN's, and in PBEsol and RPBE it's scaled evenly to that method's own bulk volume, without being relaxed again. PBEsol+SOC adds spin–orbit coupling to PBEsol's converged potential, without further self-consistency. The self-consistent run, which gives the work function, has a Gaussian smearing of 0.06 eV, and k-points that span 60 Å or more. In its fixed potential we took the bands and their slopes at 66 k-points in r²SCAN. Our own script then continued each level linearly across its cell of that mesh, found the chemical potential at 300 K, and averaged the number of open channels over the electrons' energies. The bulk's values are calculated likewise, along the same direction. The nominal thickness is that of a layer that holds the conductor's atoms at the bulk's mean volume for an atom. The excess energy is at 0 K, over as much of the bulk crystal as its atoms make. 1 fΩ m² is 10⁻¹⁵ Ω m², and one quantum is 77.5 µS.", "structure_found_by": "It's a flat cut through the crystal. It keeps r²SCAN's bulk lattice along its plane, in the shortest repeat. PBEsol relaxed all its atoms, both as cut and from a shaken start with no symmetry. The shaken one ended no lower, to within 7 meV, so r²SCAN then relaxed the other. Longer repeats and other packings weren't searched, so it needn't be the lowest form, and a real film might reconstruct or break up. r²SCAN's relaxation has 0.1 eV of smearing, and k-points that span 40 Å or more. With those it also tried a start with parallel moments and one with mixed signs. No moment of 0.1 μB stayed that lowers the cell by 3 meV, so the final runs start with no spin.", "tests": "Our sums gave free electrons' exact conductance within 1% in one, two and three dimensions, but they can miscount at a node or a small gap, usually upwards, unless the mesh there is very fine. Several metals' bulk conductances are within about 1% of those that a second code, our DFT code, gave by another method, and CoSi's and CuAl2's within 3%. A finer mesh moved most tested bulks' by at most about 1%. In seven films, of Cu, Ru, Mo, NiAl, MoP, CoSi and NbAs, a cutoff of 600 eV, 5 Å more vacuum, denser k-points or a finer mesh for the bands moved r²SCAN's conductance by at most 1.1%, its excess energy by 0.4% and its work function by 0.03 eV (0.7%). ", "lab_check": "The conductance hasn't been checked against measurements. The work functions missed our check, on 24 clean faces of ten elements, in films of 1.5 nm or more, against Derry, Kern and Worth's recommended values (as arXiv:1902.07811 quotes them). On average r²SCAN's were 0.28 eV (5.9%) off, PBEsol's 0.20 eV (4.2%) and RPBE's 0.41 eV (8.7%), mostly too low, where our mark was 5%. Their changes between faces were 38 to 43% off, against a mark of 35%, though about 89% had the right sign.", "results": {"r²SCAN": {"ballistic_conductance_along": {"[010]": {"in_quanta_of_2e2_over_h_per_nm_of_width": 5.79, "per_area_of_the_cross_section_per_fOhm_m2": 0.702, "the_bulk's_per_fOhm_m2": 0.922, "over_the_bulk's": 0.762, "quanta_with_the_chemical_potential_shifted_by_eV": {"-0.2": 5.2, "-0.1": 5.8, "+0.1": 4.07, "+0.2": 5.38}}, "[001]": {"in_quanta_of_2e2_over_h_per_nm_of_width": 4.63, "per_area_of_the_cross_section_per_fOhm_m2": 0.562, "the_bulk's_per_fOhm_m2": 0.853, "over_the_bulk's": 0.659, "quanta_with_the_chemical_potential_shifted_by_eV": {"-0.2": 3.57, "-0.1": 4.07, "+0.1": 3.18, "+0.2": 4.33}}}, "density_of_states_at_the_chemical_potential_per_eV_and_atom_of_the_conductor": 0.779, "the_bulk's_density_of_states": 0.662, "work_function_eV": 3.94, "excess_energy_eV_per_atom": 0.475, "excess_energy_per_nominal_surface_J_m2": 2.03}, "PBEsol": {"lengths_scaled_by": 0.9936, "ballistic_conductance_along": {"[010]": {"in_quanta_of_2e2_over_h_per_nm_of_width": 6.1, "per_area_of_the_cross_section_per_fOhm_m2": 0.746, "the_bulk's_per_fOhm_m2": 0.954, "over_the_bulk's": 0.782, "quanta_with_the_chemical_potential_shifted_by_eV": {"-0.2": 5.42, "-0.1": 5.78, "+0.1": 4.15, "+0.2": 5.84}}, "[001]": {"in_quanta_of_2e2_over_h_per_nm_of_width": 5.11, "per_area_of_the_cross_section_per_fOhm_m2": 0.625, "the_bulk's_per_fOhm_m2": 0.892, "over_the_bulk's": 0.7, "quanta_with_the_chemical_potential_shifted_by_eV": {"-0.2": 3.88, "-0.1": 4.07, "+0.1": 3.64, "+0.2": 5.6}}}, "density_of_states_at_the_chemical_potential_per_eV_and_atom_of_the_conductor": 0.86, "the_bulk's_density_of_states": 0.718, "work_function_eV": 4.07, "excess_energy_eV_per_atom": 0.522, "excess_energy_per_nominal_surface_J_m2": 2.26}, "RPBE": {"lengths_scaled_by": 1.0072, "ballistic_conductance_along": {"[010]": {"in_quanta_of_2e2_over_h_per_nm_of_width": 5.79, "per_area_of_the_cross_section_per_fOhm_m2": 0.697, "the_bulk's_per_fOhm_m2": 0.923, "over_the_bulk's": 0.756, "quanta_with_the_chemical_potential_shifted_by_eV": {"-0.2": 5.33, "-0.1": 5.69, "+0.1": 4.12, "+0.2": 5.86}}, "[001]": {"in_quanta_of_2e2_over_h_per_nm_of_width": 4.77, "per_area_of_the_cross_section_per_fOhm_m2": 0.575, "the_bulk's_per_fOhm_m2": 0.864, "over_the_bulk's": 0.665, "quanta_with_the_chemical_potential_shifted_by_eV": {"-0.2": 3.74, "-0.1": 3.96, "+0.1": 3.42, "+0.2": 5.37}}}, "density_of_states_at_the_chemical_potential_per_eV_and_atom_of_the_conductor": 0.872, "the_bulk's_density_of_states": 0.756, "work_function_eV": 3.81, "excess_energy_eV_per_atom": 0.402, "excess_energy_per_nominal_surface_J_m2": 1.69}, "PBEsol+SOC": {"lengths_scaled_by": 0.9936, "ballistic_conductance_along": {"[010]": {"in_quanta_of_2e2_over_h_per_nm_of_width": 5.63, "per_area_of_the_cross_section_per_fOhm_m2": 0.687, "the_bulk's_per_fOhm_m2": 0.941, "over_the_bulk's": 0.73, "quanta_with_the_chemical_potential_shifted_by_eV": {"-0.2": 5.08, "-0.1": 5.36, "+0.1": 3.89, "+0.2": 5.57}}, "[001]": {"in_quanta_of_2e2_over_h_per_nm_of_width": 4.85, "per_area_of_the_cross_section_per_fOhm_m2": 0.593, "the_bulk's_per_fOhm_m2": 0.878, "over_the_bulk's": 0.675, "quanta_with_the_chemical_potential_shifted_by_eV": {"-0.2": 3.63, "-0.1": 3.91, "+0.1": 3.33, "+0.2": 5.08}}}, "density_of_states_at_the_chemical_potential_per_eV_and_atom_of_the_conductor": 0.857, "the_bulk's_density_of_states": 0.723}}, "agreement_on_the_conductance_per_area": {"[010]": {"range_across_methods_as_percent_of_their_mean": 8, "it_is": "below the bulk's in every method"}, "[001]": {"range_across_methods_as_percent_of_their_mean": 11, "it_is": "below the bulk's in every method"}}, "inside_the_film": {"about": "In r²SCAN. The shares of the conductance along [010] weigh each state by its projections on the atoms' spheres, which favour d orbitals.", "layers": 3, "spacings_of_the_top_layers_in_the_bulk_and_here_A": [[2.128, 2.102], [2.128, 2.102]], "percent_of_the_conductance_by_layer_from_the_top": [["Mo4N2", 39.5], ["Mo4N2", 21.0], ["Mo4N2", 39.5]]}, "structure_in_r²SCAN": {"repeat_A": [[4.2553, 0.0, 0.0], [0.0, 7.925, 0.0]], "currents'_directions": {"[010]": [1.0, 0.0, 0.0], "[001]": [0.0, 1.0, 0.0]}, "atoms_A": [["N", 2.128, 2.128, 7.391], ["N", 0.0, 7.778, 7.391], ["Mo", 0.0, 5.749, 7.63], ["Mo", 2.128, 7.944, 7.623], ["Mo", 2.128, 4.157, 7.63], ["Mo", 0.0, 1.963, 7.623], ["N", 0.0, 5.931, 9.65], ["N", 2.128, 3.975, 9.65], ["Mo", 2.128, 9.813, 9.65], ["Mo", 0.0, 3.7, 9.65], ["Mo", 0.0, 8.019, 9.65], ["Mo", 2.128, 6.206, 9.65], ["N", 2.128, 2.128, 11.909], ["N", 0.0, 7.778, 11.909], ["Mo", 0.0, 5.749, 11.67], ["Mo", 2.128, 7.944, 11.677], ["Mo", 2.128, 4.157, 11.67], ["Mo", 0.0, 1.963, 11.677]]}, "run_times": ["r²SCAN relaxation of a bulk crystal, in VASP, 2 runs (6 atoms): 100 to 253 s each on 16 vCPUs (AMD EPYC).", "r²SCAN bands of a bulk crystal, in VASP (6 atoms): 854 s on 32 vCPUs (AMD EPYC).", "PBEsol relaxation of a bulk crystal, in VASP, 2 runs (6 atoms): 68 to 248 s each on 16 vCPUs (AMD EPYC).", "PBEsol bands of a bulk crystal, in VASP (6 atoms): 453 s on 32 vCPUs (AMD EPYC).", "RPBE relaxation of a bulk crystal, in VASP, 2 runs (6 atoms): 70 to 256 s each on 16 vCPUs (AMD EPYC).", "RPBE bands of a bulk crystal, in VASP (6 atoms): 467 s on 32 vCPUs (AMD EPYC).", "PBEsol bands with spin–orbit coupling of a bulk crystal, in VASP (6 atoms): 1,297 s on 32 vCPUs (AMD EPYC).", "PBEsol relaxation of a film, in VASP, 2 runs (18 atoms): 434 to 759 s each on 16 vCPUs (AMD EPYC).", "r²SCAN relaxation of a film, in VASP (18 atoms): 1,003 s on 16 vCPUs (AMD EPYC).", "r²SCAN single point of a film, in VASP, 2 runs (18 atoms): 787 to 1,693 s each on 16 vCPUs (AMD EPYC).", "r²SCAN bands of a film, in VASP (18 atoms): 2,027 s on 16 vCPUs (Intel Xeon).", "r²SCAN single point of a bulk crystal, in VASP (6 atoms): 500 s on 16 vCPUs (AMD EPYC).", "PBEsol bands of a film, in VASP (18 atoms): 1,090 s on 16 vCPUs (AMD EPYC).", "PBEsol single point of a bulk crystal, in VASP (6 atoms): 229 s on 16 vCPUs (AMD EPYC).", "RPBE bands of a film, in VASP (18 atoms): 1,000 s on 16 vCPUs (AMD EPYC).", "RPBE single point of a bulk crystal, in VASP (6 atoms): 113 s on 16 vCPUs (Intel Xeon).", "PBEsol bands with spin–orbit coupling of a film, in VASP (18 atoms): 5,258 s on 16 vCPUs (AMD EPYC)."]}